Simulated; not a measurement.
{"formula": "Ta2Se3S", "space_group": "P-6m2", "property": "orbital make-up of the electronic states", "method": {"name": "r²SCAN+rVV10, with Löwdin's projections of the states", "program": "our DFT code", "known_error": "In our tests on 61 crystals, our DFT code and VASP agreed within 0.05 eV on a centre and 1 point on a share nine times in ten, but another choice of orbitals often changes a share by 10 to 60% of itself, and typically moves a centre by 0.1 eV, or by 0.3 for an early metal's d and 0.7 for a metal's p."}, "notes": ["Our DFT code projects the states on free atoms' orbitals, made orthogonal by Löwdin's method, and our own script averages over energy, so counts and shares are approximate.", "A shell's centre is the mean energy of the middle 80% of its filled states, over all its element's atoms, and its marks are the means around their 10% and 90% points. Its count includes its share of the bonds, so a formally empty shell has one too.", "Energies are from the Fermi level, and states are counted down to −17 eV. A shell may have gaps between its marks, so its centre is a mean and needn't be a level. Weight in a distant band can pull a mark far out, and the centre too.", "Densities of states are of both spins, and are converged to about 5%, except beside narrow peaks and in dips. Those at the Fermi level are averaged over about 0.1 eV, so beside a steep edge they take in its tail.", "The rest of the states lies in shells that aren't named, such as most elements' outer s, or in no orbital, as between the atoms. Most metals' empty p shells aren't projected on, so their neighbours' counts and shares take in part of that weight.", "These states are calculated without spin–orbit coupling, which would split Se 4p and Ta 5d.", "The remaining notes are on the crystal's structure and ground state.", "The magnetic orders were compared without spin–orbit coupling, which is strong on Ta, and can change which is lowest.", "r²SCAN+rVV10 can give a metal moments that are too large, or that the real one lacks, and can choose the wrong order."], "caution": "The crystal's structure or ground state is in some doubt; see the notes after the results.", "structure": {"cell": {"a": 3.42, "c": 25.694}, "sites": [["Ta", "1a", 0, 0, 0], ["Ta", "1b", 0, 0, 0.5], ["Ta", "2h", "1/3", "2/3", 0.2457], ["Se", "2g", 0, 0, 0.1805], ["Se", "2g", 0, 0, 0.311], ["Se", "2h", "1/3", "2/3", 0.4348], ["S", "2h", "1/3", "2/3", 0.0595]], "relaxed_in": "r²SCAN+rVV10", "starting_structure": "a calculated one from the Alexandria database"}, "values": {"filled_shells": {"Ta 5d": {"electrons_per_atom": 3.8, "centre_eV": null, "lower_mark_eV": null, "upper_mark_eV": -0.5}, "Se 4p": {"electrons_per_atom": 4.3, "centre_eV": -3.13, "lower_mark_eV": -5.4, "upper_mark_eV": -1.3}, "S 3p": {"electrons_per_atom": 4.5, "centre_eV": -3.43, "lower_mark_eV": -5.5, "upper_mark_eV": -1.5}}, "states_at_the_fermi_level_per_eV_per_atom": 0.43, "mean_states_per_eV_per_atom_in_ranges_from_the_fermi_level": {"−1.5 to 0 eV": 0.45, "−0.3 to 0 eV": 0.31, "0 to 0.3 eV": 0.5, "0 to 1.5 eV": 0.22}, "shares_at_the_fermi_level_percent": {"Ta 5d": 73, "Se 4p": 15, "S 3p": 6, "the rest": 6}, "states_at_the_fermi_level_per_eV_per_atom_of_its_element": {"Ta 5d": 0.94, "Se 4p": 0.13, "S 3p": 0.14}}, "ground_state": {"method": "r²SCAN+rVV10", "program": "our DFT code", "energy_above_hull_meV_per_atom": 10, "magnetic_order": "ferromagnetic", "kind_of_order_is_decided_in_this_method": false}, "notes_on_the_results": {"notes": ["Part of Ta 5d lies far down, among the s bands, which pull its lower mark down to −9.0 eV, and can pull its centre too, which comes out at −3.13 eV, so neither is given as a value.", "Within 1.5 eV of the Fermi level the density of states, per eV and atom and averaged over about 0.1 eV, is highest (0.97) at the lower end of that range. Within 1.5 eV of the Fermi level it is lowest (0.013) at the upper end of that range.", "The remaining notes are on the crystal's structure and ground state.", "The crystal's relaxation began in space group P3m1 with 12 atoms in the primitive cell, and ended within 0.03 Å of the higher symmetry of space group P-6m2.", "The magnetic order is undecided, since the lowest states are too close to rank with confidence."]}, "run_times": {"this_property": ["Our DFT code, r²SCAN+rVV10 single point with density of states (12 atoms, 432 k-points, 1,452-point k-mesh for the density of states, spin-polarised): 2.6 min on 16 vCPUs (AMD EPYC)."]}}